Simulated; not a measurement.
{"property": "capture of carriers at a defect's level", "host": "wurtzite GaN", "formula": "GaN", "space_group": "P6_3mc", "defect": "Ca on a site of Ga next to an interstitial Ga", "symbol": "Ca_Ga–Ga_i", "level": "(+1/0)", "method": "Every value is calculated by DFT, and not measured, in our plane-wave PAW DFT code. Each is under its method's name: the screened hybrid HSE06; DD-r²SCAN, which is r²SCAN with a share of 1/ε∞ = 0.184 of unscreened exact exchange; the middle-range hybrid HISS; or plain r²SCAN, whose gap is too narrow. The cell has 156 sites, on r²SCAN's lattice, with one mean-value k-point and smooth cutoffs centred on 480 eV (HSE06 and HISS) and 510 eV (DD-r²SCAN and r²SCAN). Each charge's start came from a search of many sites, shapes and spins in r²SCAN and HSE06, on an earlier build. HSE06 relaxed those starts. To find two states that a downhill path joins, one charge's structure is then given the other charge and relaxed. Each method relaxed both states at those spins, and followed each along the line through the minima, with closed shells kept unpolarised. Lower electronic states were searched for at both minima's structures, and not at the other points. The points take a looser SCF tolerance than the default, which moved a test's energy by under 0.2 meV. Where the carrier leaves its orbital on the defect, the difference of the two curves is extended as a straight line. Levels have Kumagai and Oba's correction (Phys. Rev. B 89, 195205), and count from that method's own band edges. The ions beyond the cell are added, as a second vibration that a point charge displaces, to the relaxation energies, Huang–Rhys factors, light, barriers and cross-sections. Cross-sections follow Alkauskas, Yan and Van de Walle (Phys. Rev. B 90, 075202), on each method's anharmonic curves. All take HSE06's electron–phonon coupling with the bands within 26 meV of the edge, uncorrected for the cell's charge, and a point charge's Sommerfeld factor at HSE06's harmonic mean mass. That analysis is by our own code. There is no spin–orbit coupling, dispersion term, vibrational entropy or narrowing of the gap by vibrations.", "lab_check": {"result": "This kind missed most of the marks that were set before it was compared with measurements. Only its levels passed. The figures are HSE06's, mostly for Si, Ge and GaN, and no gate oxide or silicon nitride was checked.", "levels": "Passed in HSE06 and DD-r²SCAN, and missed in the other two. 55 of 57 were found, and missed by 0.13 eV on average (10% of the gap), and by up to 0.67. DD-r²SCAN's missed by 0.13, HISS's by 0.18 and r²SCAN's by 0.28. Differences within a host missed by 0.14 eV, which is 90% of their mean size, though those over 0.2 eV had the right sign in 93% of pairs. The only three in oxides (Ga₂O₃ and ZnO) were all about 0.4 eV too shallow (34 to 71% of their depth). HSE06's gaps of GaN and AlN are 8% too narrow, and the other hybrids' 5 to 16% too wide. Oxides' gaps may be further off.", "relaxation_energies": "Missed. 20 were too large by 0.17 eV on average (53% of the measured mean), as an offset and not a factor, and the other hybrids' were larger still. In GaN about 0.07 eV of that comes from how the measured ones are defined. Changes within a host were good to 28%, and those over 0.1 eV had the right sign in 96% of pairs. Ten phonon energies were 37% too low, largely as they leave out the ions beyond the cell.", "light": "Missed. All 16 energies were too low, by 0.45 eV on average (17%; DD-r²SCAN's missed by 12% and HISS's by 11%) and by up to 1.3 in ZnO, though changes over 0.2 eV within a host all had the right sign. Ten widths in GaN were within 11% on average, but their order was unreliable.", "cross_sections": "Missed badly. 30 of 44 got a value. The 16 that release under three times their relaxation energy were off by a median factor of 10, and by up to 10⁵. The other 14 were off by a median factor of about 6,000, and by up to 10¹⁰ or more, nearly all too low, as were all 7 at attractive centres.", "barriers": "Missed. The cross-sections' own had a value for only 11, which missed by 0.02 eV on average, or as much as their size. Of the 16 classical barriers on the curves, 8 were under 0.1 eV, and the rest were 0.12 to 2.3 eV. So a high barrier or a small cross-section here doesn't show that the real capture is slow."}, "known_error": "A random sample, of 69 levels of 25 defects, was repeated in HSE06 in a cell about twice as large, at one k-point. In gaps over 2 eV the levels moved by 0.3% of the gap on average, the relaxation energies by 1.5% of their mean and the barriers by 5% of theirs. In narrower gaps those were 1.3%, 7% and 27%, the last mostly in a few cases. Cross-sections typically moved under twofold, but at worst by over 10⁵ (in Ge). By the later, fuller set of those repeats, about one in nine distances between the minima, and one in seven Huang–Rhys factors, moved by 10% or more. Searching 26 crossings in all coordinates changed their barriers by about 20% of their mean, and lowered 5 by over 0.1 eV. In a small cell, VASP's HSE06 repeated 172 sums of the two relaxation energies to 0.3% of their mean in the wider gaps, and to 0.5% in the narrower. In one more it ended in another electronic state, and was 55% higher. A barrier that rests on an extended curve is rough. Searching 61 defects again, with three times the random moves, found a lower state at 7 of their 183 stable charges (4%).", "definitions": "Q is the mass-weighted distance along the straight line from the higher charge's minimum (x = 0) to the lower's (x = 1). A charge's relaxation energy is its energy at the other's structure above its own minimum. Its phonon energy is from the cell's curvature along Q about that minimum, and its Huang–Rhys factor counts the phonons in its relaxation. A barrier on the curves is the least classical energy at which the two states meet, with the carrier at its band's edge. Tunnelling or a crossing off the line can make a real activation energy far lower, and a repulsive centre's field adds to it. Marcus's is (released − λ)²/4λ, for the mean relaxation energy λ, where the two are within twofold. A capture is inverted if it releases more than the final charge's relaxation energy. Light's energies are vertical ones, between the level and that band's edge. They're given where they lie in the gap and both charges keep the carrier on the defect, and don't show that it glows. A width is at half height, for a Gaussian. It takes one vibration along the line for all those in the cell, and so is narrower than they would give wherever soft and stiff ones both take part. A cross-section is for direct capture by many phonons alone, into one final structure, and is the coefficient over √(3kT/m), with the density-of-states mass. It leaves out capture through excited or hydrogen-like states, other vibrations, Auger capture and light, so a real one can be far larger. The carrier is taken to be in its band, though many oxides trap holes by themselves. A host's atom between the sites, with an empty site beside it, has sometimes just swung aside by about 1 Å, with its bonds whole. A small v is a vacancy.", "notes_with_values_in_HSE06_unless_they_name_another_method": ["Some of these results are doubtful; see the notes after them."], "band_gap_eV": {"HSE06": 3.21, "DD-r²SCAN": 3.69, "HISS": 4.06, "r²SCAN": 2.36}, "level_above_valence_band_eV": {"HSE06": 2.26, "DD-r²SCAN": 2.51, "HISS": 2.63, "r²SCAN": 1.73}, "distance_between_the_minima_u½Å": {"HSE06": 3.59, "DD-r²SCAN": 3.57, "HISS": 3.37, "r²SCAN": 3.64}, "longest_move_of_an_atom_Å": {"HSE06": 0.39, "DD-r²SCAN": 0.39, "HISS": 0.37, "r²SCAN": 0.4}, "part_of_each_relaxation_energy_from_ions_beyond_the_cell_eV": 0.14, "states": [{"charge": 1, "net_spin_μB": 1, "structure_in_HSE06": "One Ca lies on a 4-fold site of Ga, with 4 N at 2.21 to 2.26 Å. One Ga lies between the sites, with 3 N at 1.87 to 2.05 Å and 6 Ga at 2.34 to 2.70 Å. Those two atoms are 4.16 Å apart. Of the host's other atoms, these have drawn apart: Ga–N from 1.95 to 3.01 Å.", "relaxation_energy_eV": {"HSE06": 0.95, "DD-r²SCAN": 0.97, "HISS": 1.02, "r²SCAN": 0.88}, "phonon_energy_meV": {"HSE06": 22, "DD-r²SCAN": 23, "HISS": 25, "r²SCAN": 21}, "Huang_Rhys_factor": {"HSE06": 38.0, "DD-r²SCAN": 38.0, "HISS": 37.0, "r²SCAN": 37.0}}, {"charge": 0, "net_spin_μB": 0, "structure_in_HSE06": "One Ca lies on a 4-fold site of Ga, with 4 N at 2.21 to 2.26 Å. One Ga lies between the sites, with 3 N at 1.90 to 2.16 Å and 5 Ga at 2.22 to 2.68 Å. Those two atoms are 4.18 Å apart. Of the host's other atoms, these have drawn apart: Ga–N from 1.95 to 3.31 Å.", "relaxation_energy_eV": {"HSE06": 0.92, "DD-r²SCAN": 0.95, "HISS": 1.04, "r²SCAN": 0.8}, "phonon_energy_meV": {"HSE06": 25, "DD-r²SCAN": 26, "HISS": 28, "r²SCAN": 24}, "Huang_Rhys_factor": {"HSE06": 32.0, "DD-r²SCAN": 33.0, "HISS": 34.0, "r²SCAN": 29.0}}], "electron_capture": {"reaction": "Ca_Ga–Ga_i(+1) + e⁻ → Ca_Ga–Ga_i(0)", "centre": "attractive", "energy_released_eV": {"HSE06": 0.95, "DD-r²SCAN": 1.18, "HISS": 1.43, "r²SCAN": 0.63}, "barrier_rests_on_an_extended_curve_in": "HSE06", "barrier_on_the_curves_eV": {"HSE06": 0.0, "DD-r²SCAN": 0.02, "HISS": 0.04, "r²SCAN": 0.01}, "Marcus's_barrier_eV": {"HSE06": 0.0, "DD-r²SCAN": 0.01, "HISS": 0.04, "r²SCAN": 0.01}, "emitted_light_eV": {"DD-r²SCAN": 0.23, "HISS": 0.39}, "absorbed_light_that_frees_the_carrier_eV": {"HSE06": 1.9, "DD-r²SCAN": 2.15, "HISS": 2.45, "r²SCAN": 1.51}, "doubts_on_the_cross_section": "A value over 2.1e-13 cm² passes what s-wave scattering allows at 300 K, so it only shows that the capture is very fast.", "direct_multiphonon_cross_section_at_300_K_cm²": {"HSE06": 1.1e-12, "DD-r²SCAN": 7.5e-13, "HISS": 3.1e-13, "r²SCAN": 7.4e-13}, "its_range_among_the_hybrids_in_decades": 0.6, "in_HSE06": {"coupling_eV_per_u½Å": 0.098, "coupling_taken_at": "Ca_Ga–Ga_i(0)", "Sommerfeld_factor_at_300_K": 7.4, "coefficient_at_300_K_cm³_per_s": 3e-05, "cross_section_cm²": {"150 K": 2.7e-12, "450 K": 6.6e-13}, "its_activation_energy_near_300_K_eV": -0.03}}, "hole_capture": {"reaction": "Ca_Ga–Ga_i(0) + h⁺ → Ca_Ga–Ga_i(+1)", "centre": "neutral", "energy_released_eV": {"HSE06": 2.26, "DD-r²SCAN": 2.51, "HISS": 2.63, "r²SCAN": 1.73}, "barrier_rests_on_an_extended_curve_in": "r²SCAN", "Marcus's_barrier_eV": {"HSE06": 0.47, "DD-r²SCAN": 0.62, "HISS": 0.62, "r²SCAN": 0.24}, "emitted_light_eV": {"HSE06": 1.31, "DD-r²SCAN": 1.54, "HISS": 1.6, "r²SCAN": 0.85}, "its_width_at_0_K_eV": {"HSE06": 0.41, "DD-r²SCAN": 0.42, "HISS": 0.44, "r²SCAN": 0.39}, "absorbed_light_that_frees_the_carrier_eV": {"HSE06": 3.18, "DD-r²SCAN": 3.46, "HISS": 3.67}, "direct_multiphonon_cross_section_at_300_K_cm²": {"HSE06": 4e-21, "DD-r²SCAN": 6.6e-23, "HISS": 4.3e-23, "r²SCAN": 3.8e-18}, "its_range_among_the_hybrids_in_decades": 2.0, "in_HSE06": {"coupling_eV_per_u½Å": 0.0083, "coupling_taken_at": "Ca_Ga–Ga_i(+1)", "Sommerfeld_factor_at_300_K": 1.0, "coefficient_at_300_K_cm³_per_s": 4e-14, "cross_section_cm²": {"150 K": 4.8e-22, "450 K": 2.8e-20}, "its_activation_energy_near_300_K_eV": 0.11}}, "agreement_between_methods": {"the_level_lies": {"in the gap's upper half": "HSE06, DD-r²SCAN, HISS and r²SCAN"}, "the_lower_barrier_on_the_curves_is": {"the electron's": "HSE06, DD-r²SCAN, HISS and r²SCAN"}, "the_electron's_capture_is": {"inverted": "HSE06, DD-r²SCAN and HISS", "not inverted": "r²SCAN"}, "the_hole's_capture_is": {"inverted": "HSE06, DD-r²SCAN, HISS and r²SCAN"}, "range_of_λ_among_the_hybrids_as_percent_of_its_mean": 10}, "atoms_in_HSE06": {"orbital_that_takes_the_carrier": "By Löwdin's projections at x = 0.5 and one k-point, which can make like atoms differ, it has 25% on Ga1 (mostly p), 14% on N1 (mostly p), 14% on N7 (mostly p), 12% on Ga2 (mostly p) and 9% on N8 (mostly p), and 6% on the half of the atoms that is furthest from the defect.", "bonds_and_near_distances_that_change_most_Å_from_+1_to_0": ["N1–Ga7 2.821 → 2.330", "Ga1–N7 2.62 → 2.84", "Ga4–Ga1 2.498 → 2.629", "Ga2–Ga1 2.343 → 2.222", "N3–Ga1 2.045 → 2.163", "Ga6–Ga1 2.595 → 2.681", "Ga5–Ga1 2.514 → 2.446"], "columns": "atom | place at x = 0, in Å from the defect's middle | move to x = 1, in Å | moments at x = 0 and 1, in μB | Bader charges likewise", "nearest_atoms": ["Ga1 | -1.78 -0.86 -0.65 | -0.14 0.14 0.13 | 0.24 0.00 | 1.15 0.87", "Ca1 | 1.78 0.86 0.65 | 0.00 -0.01 -0.01 | 0.01 0.00 | 1.47 1.47", "N1 | -3.00 -0.07 0.53 | 0.03 0.00 0.39 | 0.13 0.00 | -1.68 -1.72", "N2 | -0.12 -0.17 -0.03 | -0.03 0.02 0.02 | 0.04 0.00 | -1.73 -1.74", "N3 | -1.46 -2.75 0.07 | -0.01 0.00 0.01 | 0.03 0.00 | -1.70 -1.70", "N4 | 1.80 2.97 0.01 | 0.00 0.00 0.00 | 0.00 0.00 | -1.74 -1.74", "N5 | 3.63 -0.16 0.01 | 0.01 0.00 0.00 | 0.00 0.00 | -1.74 -1.74", "N6 | 1.81 0.88 2.89 | 0.02 0.00 -0.01 | 0.00 0.00 | -1.74 -1.74", "Ga2 | -3.00 -0.03 -2.48 | 0.04 -0.06 0.09 | 0.10 0.00 | 1.49 1.34", "Ga3 | -3.17 -2.00 1.00 | 0.02 -0.06 0.04 | 0.00 0.00 | 1.65 1.63", "Ga4 | -1.38 -2.90 -2.04 | -0.05 0.06 0.04 | 0.02 0.00 | 1.64 1.66", "Ga5 | -1.42 1.04 0.95 | 0.06 0.04 0.08 | 0.01 0.00 | 1.66 1.64", "Ga6 | 0.26 -0.01 -2.02 | -0.06 0.00 0.02 | 0.01 0.00 | 1.66 1.66", "N7 | -3.01 -1.99 -2.67 | -0.01 -0.05 -0.10 | 0.15 0.00 | -1.64 -1.68", "N8 | -1.33 0.95 -2.65 | 0.02 0.02 -0.07 | 0.10 0.00 | -1.66 -1.68", "Ga7 | -2.99 -0.03 3.35 | 0.00 -0.01 -0.10 | 0.00 0.00 | 1.71 1.74"]}, "curves_in_HSE06": {"columns": "x | Q in u½Å | the cell's energy in eV above its own minimum, of Ca_Ga–Ga_i(+1) | of Ca_Ga–Ga_i(0). Brackets mark a point that the curve leaves out, as one charge's electrons are changing their state there or before it, and a dash one that wasn't obtained.", "points": ["-1.98 | -7.11 | 2.671 | –", "-1.46 | -5.23 | 1.408 | (2.756)", "-0.92 | -3.32 | 0.581 | (1.955)", "-0.43 | -1.53 | 0.130 | (1.338)", "0.00 | 0.00 | 0.000 | 0.776", "0.25 | 0.90 | 0.048 | 0.469", "0.50 | 1.79 | 0.195 | 0.221", "0.75 | 2.69 | 0.445 | 0.059", "1.00 | 3.59 | 0.803 | 0.000", "1.39 | 5.00 | 1.604 | 0.170", "1.72 | 6.19 | 2.540 | 0.648", "2.02 | 7.24 | (3.648) | 1.467", "2.28 | 8.17 | (4.979) | 2.686"]}, "host_crystal": {"primitive_cell_Å": ["3.1839 0.0000 0.0000", "-1.5920 2.7574 0.0000", "0.0000 0.0000 5.1846"], "supercell_matrix": [[3, -1, 1], [-2, -3, 2], [1, -2, -2]], "nearest_image_Å": 12.6, "means_over_directions_in_r²SCAN": {"optical_permittivity": 5.43, "static_permittivity": 9.95, "mean_longitudinal_optical_phonon_meV": 91}, "masses_of_one_band_and_valley_in_HSE06": {"electron": {"density_of_states": 0.2, "harmonic_mean": 0.2}, "hole": {"density_of_states": 1.4, "harmonic_mean": 0.51}}}, "notes_on_the_results": {"notes_with_values_in_HSE06_unless_they_name_another_method": ["This Ca_Ga–Ga_i(+1) lies 0.36 eV above the lowest that was found at that charge, and so is metastable. The level between the two charges' lowest states is at 2.62 eV from the valence band's edge.", "Ca_Ga–Ga_i(+1) is never the lowest charge (a negative U), by at least 0.43 eV: +2 and 0 are equal at 3.05 eV from the valence band's edge."]}, "run_times": ["HSE06 relaxation and search for lower electronic states in our DFT code, 4 runs (157 atoms): 19 to 40 s each on one H100.", "HSE06 in our DFT code: both charges' relaxations, the points of both curves, and the searches for lower electronic states (157 atoms): 211 s on one H100.", "HSE06 relaxation of the perfect supercell, and band edges in the primitive cell, in our DFT code (156 atoms): 19 s on one H200.", "HSE06 electron–phonon couplings with the band edges in our DFT code (157 atoms): 125 s on one H100.", "DD-r²SCAN in our DFT code: both charges' relaxations, the points of both curves, and the searches for lower electronic states (157 atoms): 200 s on one H100.", "DD-r²SCAN relaxation of the perfect supercell, and band edges in the primitive cell, in our DFT code (156 atoms): 17 s on one H200.", "HISS in our DFT code: both charges' relaxations, the points of both curves, and the searches for lower electronic states (157 atoms): 228 s on one H100.", "HISS relaxation of the perfect supercell, and band edges in the primitive cell, in our DFT code (156 atoms): 28 s on one H200.", "r²SCAN in our DFT code: both charges' relaxations, the points of both curves, and the searches for lower electronic states (157 atoms): 768 s on 32 vCPUs (Intel Xeon 6975P-C).", "r²SCAN relaxation of the perfect supercell, and band edges in the primitive cell, in our DFT code (156 atoms): 12 s on one H200."]}